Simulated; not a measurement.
{"formula": "Fr2CoMnS4", "space_group": "Fddd", "property": "relaxed structure and formation energy", "method": {"name": "r²SCAN+rVV10", "program": "dft", "known_error": "On compounds with a large volume per atom in our tests, it missed measured formation enthalpies by 0.06 eV per atom and volumes by 1.7% on average."}, "notes": ["DFT took every step of the relaxation. No distortion of lower symmetry was looked for, except any that an order of spins or orbitals brings, so the crystal may be unstable against one.", "The values with spin–orbit coupling rest on a further run, with no atom moved and the spins started along c. All the others leave it out.", "The hull is built from a list of measured and predicted phases of these elements, in the same method. Most of those were relaxed by a learned potential and then loosely by DFT, which in a few left the potential's cell as it was.", "Our list of phases has no other structure of this formula, so none was compared.", "Nearly all the compounds of Fr from which the hull is built are copies of like elements' compounds, so a missing competing phase is likelier than usual.", "Francium has no stable isotope, so this crystal is radioactive.", "r²SCAN's large moments can open a gap in a chalcogenide or pnictide of Fe, Co or Ni that is really a metal, as FeSe is, though a real gap may also be over twice as wide.", "r²SCAN+rVV10 can choose the wrong magnetic order, or give one to a crystal that really has none."], "structure": {"origin_choice": 2, "cell": {"a": 5.395, "b": 14.219, "c": 24.546}, "sites": [["Fr", "16g", 0.125, 0.125, 0.448], ["Co", "8a", 0.125, 0.125, 0.125], ["Mn", "8b", 0.125, 0.125, 0.625], ["S", "32h", 0.1292, 0.2869, 0.9254]], "relaxed_in": "r²SCAN+rVV10", "before_relaxation": {"source": "a guess, made by putting other elements into another crystal's structure, with its cell estimated from like compounds, by learned potentials and a fit to DFT's volumes", "space_group": "Fddd", "origin_choice": 2, "cell": {"a": 5.58, "b": 14.343, "c": 24.946}, "sites": [["Fr", "16g", 0.125, 0.125, 0.4498], ["Co", "8a", 0.125, 0.125, 0.125], ["Mn", "8b", 0.125, 0.125, 0.625], ["S", "32h", 0.1202, 0.286, 0.9229]]}}, "values": {"formation_energy_eV_per_atom": -1.023, "energy_above_hull_meV_per_atom": 0, "band_gap_eV": 0.11, "gap_is_direct": false, "least_direct_gap_eV": 0.3, "density_g_per_cm3": 4.86, "volume_Å3_per_atom": 29.42, "magnetic_order": "ferrimagnetic", "kind_of_order_is_decided_in_this_method": true, "net_moment_μB_per_formula_unit": 0.0, "formation_energy_with_spin_orbit_eV_per_atom": -1.025, "band_gap_with_spin_orbit_eV": 0.11, "dimensions_of_bonding": 3, "is_polar": false, "nearest_neighbours_Å": {"Co–S": 2.2, "Mn–S": 2.23, "Fr–S": 3.57}, "neighbours": {"Fr": "8 S at 3.57 to 3.80 Å", "Co": "4 S at 2.20 Å and 2 Mn at 2.70 Å [CoS₄ tetrahedron]", "Mn": "4 S at 2.23 Å and 2 Co at 2.70 Å [MnS₄ tetrahedron, angles 104 to 113°]", "S": "1 Co at 2.20 Å, 1 Mn at 2.23 Å (Co–S–Mn 75°) and 4 Fr at 3.57 to 3.80 Å"}, "lowest_mixture_of_other_formulas": [{"formula": "FrCoS2", "space_group": "Immm", "share_of_atoms": 0.4, "formation_energy_eV_per_atom": -0.837, "structure_is_by_analogy": true}, {"formula": "Fr2Mn3S4", "space_group": "Ibam", "share_of_atoms": 0.375, "formation_energy_eV_per_atom": -1.307, "structure_is_by_analogy": true}, {"formula": "Fr2S3", "space_group": "Cmc2_1", "share_of_atoms": 0.167, "formation_energy_eV_per_atom": -0.96, "structure_is_by_analogy": true}, {"formula": "Co3S4", "space_group": "Fd-3m", "share_of_atoms": 0.058, "formation_energy_eV_per_atom": -0.559, "structure_is_from": "the Materials Project"}], "energy_above_that_mixture_meV_per_atom": -5}, "notes_on_the_results": {"notes": ["Through its 4 S, Co shares edges with 2 Mn. Through its 4 S, Mn shares edges with 2 Co. That count leaves out Fr.", "The formation energy is relative to bcc Fr (a calculated form, as the solid has never been made), ferromagnetic fcc Co (lower in r²SCAN+rVV10 than its usual form), antiferromagnetic δ-Mn (lower in r²SCAN+rVV10 than its usual form) and orthorhombic S₈.", "The relaxed crystal is itself among the listed phases, one built by analogy with a form of Cs₂CoMnS₄.", "The band gap is indirect, from a point near k = (0.5, 0.03, 0.05) to Γ. Both edges of the gap belong to the spin of the negative moments. The least direct gap within one spin lies at a point near k = (0.5, 0.03, 0.05). Here k is in the reciprocal axes of the conventional cell.", "Spin–orbit coupling changes the gap by at most a third, and on average narrows the direct gaps by under a third of the least one, so the bands are taken not to be inverted by it."]}, "run_times": {"relaxation_and_ground_state": ["r²SCAN+rVV10 single point, 2 runs (16 atoms): 41 s (40 k-points, light settings) and 2.3 min (20 k-points, spin-polarised) on 4 vCPUs (Intel Xeon).", "r²SCAN+rVV10 single point, 26 runs (spin-polarised): from 17 s (16 atoms, 40 k-points, light settings) to 7.5 min (16 atoms, 160 k-points, light settings) on 16 vCPUs, summing to 46 min.", "r²SCAN+rVV10 single point (32 atoms, 80 k-points, spin-polarised, light settings): 26 min on 32 vCPUs (Intel Xeon).", "r²SCAN+rVV10 relaxation, 5 runs: from 70 s (16 atoms, 160 k-points, 2 steps) to 25 min (32 atoms, 40 k-points, spin-polarised, 8 steps) on 16 vCPUs (Intel Xeon), summing to 46 min.", "r²SCAN+rVV10 single point with band energies, 4 runs (16 atoms, spin-polarised): from 66 s (80 k-points, bands at 74 k-points) to 1.9 min (80 k-points, bands at 22 k-points) on 16 vCPUs, summing to 5.9 min.", "r²SCAN+rVV10+SOC single point with band energies, 2 runs (16 atoms, 30 k-points): 5.3 min (bands at 17 k-points) and 19 min (with a search for the band edges over many further k-points) on 16 vCPUs (Intel Xeon).", "Together these used 47 vCPU-hours."]}}